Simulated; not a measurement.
{"what": "Modifying a surface, as before an etch: added Cl, on bare Cu(100)", "coverage": "16 Cl atoms in the cell, which is 15.8 per nm², or 1 for each (1×1) cell of the unreconstructed face", "series": "The coverage changes, through 1, 4, 8, 12 and 16 in the cell.", "method": "Plane-wave PAW DFT in our DFT code, with a smooth cutoff centred on 570 eV, a Γ-centred 3×3 mesh, a dipole correction, and Gaussian smearing of 0.2 eV, extrapolated to zero. Slabs and gases were relaxed in r²SCAN+rVV10. RPBE and rev-vdW-DF2 are single points on the r²SCAN+rVV10 structures and lattice, and of those only rev-vdW-DF2 has dispersion. The cell keeps the untreated lattice, so a modified layer can be strained. Energies have no zero-point, thermal or spin–orbit terms, and none is a barrier. Each slab's energy had a search for lower electronic states, spin-polarised ones included. Each gas is the lowest of a few shapes, in each functional's own lowest spin, which needn't be the measured ground state.", "starting_surface": "Cu₈₀, over 101.4 Å². The slab was cut from the bulk crystal, with 5 atomic layers. The lowest 2 are held at the bulk's places.", "search": "Basin hopping with short anneals, on the learned potentials PET-MAD-XS and PET-MAD-S (1.6), which have no spin, tried 31,317 structures, with the added atoms on the surface, in its bonds and beneath it. From the lowest, 400 more were tried on another learned potential. The lowest structures on like materials, at a lower coverage (repeated at other sites) and with other added elements were also tried here, first on a learned potential. The surface's own atoms could move, but none was added or lost. A structure didn't count if a molecule had come off, if two like added atoms had bonded, if one lay among the held atoms, or if it stood over 6 Å above the starting top. DFT calculated 22 of them and relaxed 11, with PET-MAD-S choosing the optimiser's steps. DFT ranked them without spin, apart from the few that had a search for lower states, and then tried 18 of the others again with spin. The lowest in this cell needn't be the real surface's form, nor one that it can reach.", "known_errors": "This kind's check against measurements passed for structures, and missed for energies and levels. In r²SCAN+rVV10, 25 bond lengths of adatoms on metals, Si and Ge were off by a mean 1.3% (0.03 Å), and the commonest site was right in all 30 layers, though for I on Ni(100) the lowest structure was a rebuilt one, and not the measured overlayer. It overbound H, O, Cl and I on metals by a mean 12% of the bond to the free atom (0.41 eV in 14 cases, against a mark of 8%), and by 28% in the four with a halogen. On those 14, rev-vdW-DF2 erred by 12% and RPBE by 5%. They take the lowest calculated coverage, which can be below the measured one. In r²SCAN+rVV10, eight changes of a work function, ionisation energy or electron affinity were off by a mean 38% (0.51 eV, against a mark of 25%), and 11 of 12 measured signs were right. The largest error was 87% (2.6 eV), for O on diamond, where the search found a rebuilt layer that the real surface needn't have. Against nine measured enthalpies of reactions among main-group gases, the bare electronic energies were off by a mean 2% (0.16 eV) in r²SCAN+rVV10, 8% in RPBE, 5% in rev-vdW-DF2 and 2% in HSE06. Against four of tungsten's fluorides, which also lack spin–orbit coupling, r²SCAN+rVV10 overbound by a mean 7% (0.9 eV). Removal energies haven't been checked against measurements, and aren't etch rates. They can jump by several eV between coverages, with how well the hole heals. Of about 1,600 whose remaining atoms another calculation also reached, a fifth were over 10% lower with the rest in its lowest known form. RPBE's removal energies can be far below the others'. In one test each on Si, TiN and HfO₂, relaxing the slabs in RPBE at its own volume raised them by 1, 5 and 19% (up to 0.65 eV), which closed under a fifth of that difference. A second search, twice as hard and from another seed, ended over 0.05 eV a cell above or below the first in 3 of 78 plain overlayers, and in 33 of 76 rebuilt layers. Those 33 differed by a median 3% of the mean reaction energy (0.04 eV), and four by over 10%. On the same structures and one k-point, VASP differed from our DFT code by a mean 0.7% in both 173 reaction energies (0.01 eV) and 100 removal energies (0.03 eV). Lower structures can still have been missed. A rebuilt layer's shift of levels depends on the structure that its search ended in, which all the methods share. In 76 such layers a second search moved it by a mean 22% (0.24 eV) in r²SCAN+rVV10, and by up to 2 eV, with a change of sign. It moved 78 plain overlayers' shifts by a mean 4%, and seven of those by 0.05 to 0.5 eV.", "lowest_structure_in_r²SCAN+rVV10": "Back bonds broken in the cell: 43. Added atoms that lie beneath a neighbour: 4. Atoms other than H, N, O, S and halogens that lie over 1.2 Å from the starting places that they best match: 7 Cu (up to 7.0 Å; 7 lifted by over 1.5 Å, and at most 4.8). New bonds among the surface's own atoms: 4 Cu–Cu.", "reaction_energies_eV (negative is downhill)": [{"reaction": "1/2 Cl₂(g) → Cl(surface)", "mean_from_the_starting_surface": {"r²SCAN+rVV10": -1.65, "RPBE": -1.07, "rev-vdW-DF2": -1.4}, "methods_on_its_sign": "they agree", "mean_from_12_to_16_in_the_cell": {"r²SCAN+rVV10": -1.0, "RPBE": -0.63, "rev-vdW-DF2": -0.84}}, {"reaction": "Cl(g) → Cl(surface)", "mean_from_the_starting_surface": {"r²SCAN+rVV10": -2.96, "RPBE": -2.37, "rev-vdW-DF2": -2.82}, "methods_on_its_sign": "they agree"}, {"reaction": "HCl(g) → Cl(surface) + 1/2 H₂(g)", "mean_from_the_starting_surface": {"r²SCAN+rVV10": -0.69, "RPBE": -0.17, "rev-vdW-DF2": -0.54}, "methods_on_its_sign": "they agree"}], "taking_off_an_atom": {"about": "The energy to take one atom of the surface into the gas, alone or with ligands from within 5 Å. PET-MAD-S ranked up to 12 unlike atoms that have enough within that reach, mostly with only their own and the nearest others, and DFT relaxed what the easiest of those left behind. That had no further search, so each value is an upper bound on its reaction's energy in this cell. A lone atom was taken from a modified site. Bonds and moves are net changes, since a like atom can drop into the hole. Only these products were tried.", "from_this_surface": [{"leaves_as": "Cu(g)", "its_unpaired_electrons_in_r²SCAN+rVV10": 1, "energy_eV": {"r²SCAN+rVV10": 3.92, "RPBE": 3.15, "rev-vdW-DF2": 3.53}, "methods_on_the_sign": "they agree", "bonds_cut": {"Cu–Cu": 2, "Cu–Cl": 3}, "net_bonds_gained_by_the_rest": {"Cu–Cu": 1, "Cu–Cl": 2}, "atoms_tried": 7, "largest_move_of_the_rest_Å": 0.92}, {"leaves_as": "CuCl(g)", "its_unpaired_electrons_in_r²SCAN+rVV10": 0, "energy_eV": {"r²SCAN+rVV10": 2.71, "RPBE": 1.69, "rev-vdW-DF2": 2.2}, "methods_on_the_sign": "they agree", "bonds_cut": {"Cu–Cu": 2, "Cu–Cl": 3}, "net_bonds_gained_by_the_rest": {"Cu–Cu": -2}, "its_ligands": "It had 1 of its 1 ligand already.", "atoms_tried": 7, "largest_move_of_the_rest_Å": 1.61}, {"leaves_as": "CuCl₂(g)", "its_unpaired_electrons_in_r²SCAN+rVV10": 1, "energy_eV": {"r²SCAN+rVV10": 2.2, "RPBE": 0.68, "rev-vdW-DF2": 1.72}, "methods_on_the_sign": "they agree", "bonds_cut": {"Cu–Cu": 2, "Cu–Cl": 4}, "net_bonds_gained_by_the_rest": {"Cu–Cu": 2, "Cu–Cl": -1}, "its_ligands": "It had 2 of its 2 ligands already.", "atoms_tried": 7, "largest_move_of_the_rest_Å": 1.57}], "from_the_starting_surface": [{"leaves_as": "Cu(g)", "its_unpaired_electrons_in_r²SCAN+rVV10": 1, "energy_eV": {"r²SCAN+rVV10": 4.73, "RPBE": 3.5, "rev-vdW-DF2": 4.13}, "methods_on_the_sign": "they agree", "bonds_cut": {"Cu–Cu": 8}, "atoms_tried": 1, "largest_move_of_the_rest_Å": 0.03}]}, "the_modified_layer": {"about": "All in r²SCAN+rVV10, as means over each group. For the surface's own atoms, two numbers are the values before and after the modification. Bonds are judged by distance. A back bond joins two of the starting surface's atoms, other than H and terminal groups, and counts as broken once it's 25% longer or another atom has gone into it. ICOHP (more negative for a stronger covalent bond, and not a bond energy) and the bond order ICOBI come from our DFT code's own, still provisional projection, and compare only between bonds of the same elements. Bader's charges are left out where their basins are in doubt. Löwdin's depend on the projection, and show only trends.", "added_atoms": [{"atoms": "8 Cl, bonded to 3 Cu", "height_over_those_Å": 0.95, "Bader_charge_e": -0.55, "Löwdin_charge_e": -0.46, "Cl–Cu": {"length_Å": 2.331, "range_Å": [2.17, 2.66], "ICOHP_eV": -1.47, "ICOBI": 0.2}}, {"atoms": "2 Cl, bonded to 4 Cu", "height_over_those_Å": 1.35, "Bader_charge_e": -0.54, "Löwdin_charge_e": -0.49, "Cl–Cu": {"length_Å": 2.502, "range_Å": [2.32, 2.73], "ICOHP_eV": -0.93, "ICOBI": 0.13}}, {"atoms": "2 Cl, bonded to 2 Cu", "height_over_those_Å": 1.01, "Bader_charge_e": -0.52, "Löwdin_charge_e": -0.46, "Cl–Cu": {"length_Å": 2.233, "range_Å": [2.14, 2.36], "ICOHP_eV": -1.91, "ICOBI": 0.27}}, {"atoms": "2 Cl, bonded to 3 Cu, with at least one of those over 0.6 Å above it", "height_over_those_Å": 0.7, "Bader_charge_e": -0.59, "Löwdin_charge_e": -0.51, "Cl–Cu": {"length_Å": 2.351, "range_Å": [2.2, 2.62], "ICOHP_eV": -1.36, "ICOBI": 0.17}}, {"atoms": "2 Cl, bonded to 2 Cu, with at least one of those over 0.6 Å above it", "height_over_those_Å": -0.6, "Bader_charge_e": -0.55, "Löwdin_charge_e": -0.49, "Cl–Cu": {"length_Å": 2.204, "range_Å": [2.15, 2.25], "ICOHP_eV": -2.1, "ICOBI": 0.31}}], "lowest_and_highest_added_atom_over_the_starting_top_Å": [0.03, 5.6], "mean_distance_to_the_nearest_like_added_atom_Å": {"Cl": 3.45}, "the_surface's_atoms": [{"atoms": "11 Cu, bonded to 1 Cl of the added atoms", "rise_Å": 0.0, "Bader_charge_e": [0.0, 0.17], "change_of_Löwdin_charge_e": 0.14, "back_bonds_an_atom": {"before": 10.5, "kept": 8.5, "broken": 2.0, "new": {"Cu": 0.1}}, "kept_back_bonds": {"to": "Cu", "length_Å": [2.511, 2.511], "ICOHP_eV": [-0.84, -0.84], "ICOBI": [0.111, 0.117]}}, {"atoms": "2 Cu, bonded to 2 Cl of the added atoms", "rise_Å": 0.03, "Bader_charge_e": [-0.02, 0.37], "change_of_Löwdin_charge_e": 0.32, "back_bonds_an_atom": {"before": 8.0, "kept": 6.0, "broken": 2.0}, "kept_back_bonds": {"to": "Cu", "length_Å": [2.493, 2.526], "ICOHP_eV": [-0.85, -0.8], "ICOBI": [0.121, 0.125]}}, {"atoms": "3 Cu, bonded to 3 Cl of the added atoms", "rise_Å": 0.13, "Bader_charge_e": [-0.02, 0.37], "change_of_Löwdin_charge_e": 0.33, "back_bonds_an_atom": {"before": 8.0, "kept": 7.0, "broken": 1.0}, "kept_back_bonds": {"to": "Cu", "length_Å": [2.497, 2.56], "ICOHP_eV": [-0.88, -0.73], "ICOBI": [0.125, 0.113]}}, {"atoms": "6 lifted Cu, bonded to 3 Cl of the added atoms", "rise_Å": 3.98, "Bader_charge_e": [-0.02, 0.67], "change_of_Löwdin_charge_e": 0.54, "size_of_the_Hirshfeld_moment_μB": [0, 0.12], "back_bonds_an_atom": {"before": 8.0, "kept": 0.8, "broken": 7.2, "new": {"Cu": 1.2}}, "kept_back_bonds": {"to": "Cu", "length_Å": [2.518, 2.608], "ICOHP_eV": [-1.09, -0.59], "ICOBI": [0.152, 0.113]}}, {"atoms": "1 lifted Cu, bonded to 4 Cl of the added atoms", "rise_Å": 4.23, "Bader_charge_e": [-0.02, 0.68], "change_of_Löwdin_charge_e": 0.55, "size_of_the_Hirshfeld_moment_μB": [0, 0.07], "back_bonds_an_atom": {"before": 8.0, "kept": 2.0, "broken": 6.0}, "kept_back_bonds": {"to": "Cu", "length_Å": [2.519, 2.667], "ICOHP_eV": [-1.08, -0.49], "ICOBI": [0.151, 0.094]}}], "broken_back_bonds_in_the_cell": 43, "the_cell's_net_and_summed_absolute_moments_μB": {"after": [1.12, 1.1]}}, "levels_eV": {"work_function_before_and_after": {"r²SCAN+rVV10": [4.59, 5.69], "RPBE": [4.34, 5.5], "rev-vdW-DF2": [4.76, 5.85]}, "its_change": {"r²SCAN+rVV10": 1.1, "RPBE": 1.15, "rev-vdW-DF2": 1.09}}, "other_structures": {"others_that_r²SCAN+rVV10_relaxed_to_within_0.01_to_0.2_eV_a_cell": 5, "some_with_other_sites_or_bonds (which needn't be the next lowest)": [{"r²SCAN+rVV10_energy_above_this_one_eV_a_cell": 0.07, "added_atoms": "5 Cl bonded to 2 Cu; 5 Cl bonded to 3 Cu; 2 Cl bonded to 3 Cu, with at least one of those over 0.6 Å above it; 2 Cl bonded to 4 Cu; 2 Cl bonded to 4 Cu, with at least one of those over 0.6 Å above it. Broken bonds of the surface's own: 45. New ones: 2."}, {"r²SCAN+rVV10_energy_above_this_one_eV_a_cell": 0.13, "added_atoms": "6 Cl bonded to 2 Cu; 5 Cl bonded to 3 Cu, with at least one of those over 0.6 Å above it; 4 Cl bonded to 3 Cu; 1 Cl bonded to 2 Cu, with at least one of those over 0.6 Å above it. Broken bonds of the surface's own: 44. New ones: 2."}, {"r²SCAN+rVV10_energy_above_this_one_eV_a_cell": 0.37, "added_atoms": "8 Cl bonded to 3 Cu; 4 Cl bonded to 3 Cu, with at least one of those over 0.6 Å above it; 2 Cl bonded to 2 Cu; 2 Cl bonded to 5 Cu, with at least one of those over 0.6 Å above it. Broken bonds of the surface's own: 56."}]}, "structure": {"about": "Relaxed in r²SCAN+rVV10, in Cartesian Å, and without its 32 deepest atoms.", "cell": [[10.07, 0.0, 0.0], [0.0, 10.07, 0.0], [0.0, 0.0, 27.0]], "added": ["Cl 2.37 2.85 14.69", "Cl 8.80 4.06 14.42", "Cl 5.60 5.58 14.11", "Cl 6.62 1.45 13.69", "Cl 2.09 5.92 13.32", "Cl 9.73 0.28 12.63", "Cl 3.25 0.41 12.43", "Cl 4.47 3.78 11.18", "Cl 0.51 3.53 11.08", "Cl 4.56 7.46 10.95", "Cl 7.54 5.46 10.82", "Cl 0.34 7.48 10.73", "Cl 7.61 2.07 9.81", "Cl 4.59 0.82 9.39", "Cl 7.53 8.76 9.34", "Cl 1.07 0.68 9.12"], "others": ["Cu 6.38 3.60 13.89", "Cu 3.81 4.33 13.85", "Cu 8.96 2.10 13.49", "Cu 0.74 4.02 13.32", "Cu 1.41 1.45 13.21", "Cu 4.72 2.08 12.64", "Cu 2.42 6.91 11.29", "Cu 6.24 3.87 9.25", "Cu 8.93 3.87 9.24", "Cu 8.89 6.41 9.15", "Cu 6.24 6.40 9.14", "Cu 3.81 8.75 9.10", "Cu 3.75 6.29 9.07", "Cu 1.34 3.89 9.07", "Cu 3.76 3.80 9.07", "Cu 1.31 6.40 9.04", "Cu 7.57 2.53 7.45", "Cu 7.57 5.05 7.40", "Cu 7.53 0.01 7.39", "Cu 5.04 2.51 7.39", "Cu 0.01 2.55 7.38", "Cu 2.49 10.04 7.37", "Cu 5.08 5.03 7.36", "Cu 10.06 5.06 7.36", "Cu 7.56 7.54 7.33", "Cu 2.53 5.05 7.33", "Cu 2.52 2.56 7.32", "Cu 5.01 10.04 7.31", "Cu 10.02 10.04 7.31", "Cu 2.54 7.56 7.29", "Cu 5.03 7.52 7.29", "Cu 0.02 7.54 7.26", "Cu 6.30 1.26 5.61", "Cu 8.79 1.27 5.61", "Cu 6.31 3.76 5.60", "Cu 8.81 3.76 5.60", "Cu 3.77 1.27 5.57", "Cu 3.80 3.77 5.57", "Cu 6.31 6.29 5.57", "Cu 3.76 8.83 5.56", "Cu 8.81 8.83 5.56", "Cu 1.25 1.27 5.56", "Cu 6.29 8.82 5.56", "Cu 8.80 6.29 5.56", "Cu 1.25 3.78 5.56", "Cu 1.26 8.82 5.55", "Cu 1.27 6.29 5.54", "Cu 3.79 6.27 5.53"]}, "run_times": ["r²SCAN+rVV10 relaxation of the starting surface in our DFT code, with other functionals' single points (80 atoms): 1,246 s on 16 vCPUs (AMD EPYC).", "r²SCAN+rVV10 relaxations of a gas in our DFT code, with other functionals' single points, 7 runs (1 to 3 atoms): 29 to 643 s each on 8 vCPUs (AMD EPYC).", "relaxations with the treatment undone, on the learned potential PET-MAD-S (1.6): 32 s on 32 vCPUs (AMD EPYC).", "r²SCAN+rVV10 relaxations of the surfaces that products leave behind, in our DFT code, with other functionals' single points, 2 runs (79 to 95 atoms): 640 to 5,108 s each on 32 vCPUs (AMD EPYC).", "basin hopping on the learned potentials PET-MAD-XS and PET-MAD-S (1.6), 2 runs (96 atoms): 2,086 to 2,424 s each on 16 vCPUs (AMD EPYC).", "random changes to structures, with no calculation, 2 runs: 7 to 8 s each on 4 vCPUs (AMD EPYC).", "relaxations with a learned potential, and not DFT, 5 runs (96 atoms): 2 to 39 s each on one shared H100.", "r²SCAN+rVV10 relaxations of a coverage's candidates in our DFT code, with other functionals' single points, 4 runs (96 atoms): 1,323 to 7,983 s each on 32 vCPUs (AMD EPYC, AMD EPYC 9755)."]}